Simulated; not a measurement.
{"formula": "Zr5Sn3P", "space_group": "P6_3/mcm", "property": "shifts of the vibrations at Γ with pressure", "method": {"name": "harmonic modes at Γ, from force constants by perturbation theory in r²SCAN, in cells with 2% less and more volume, with the shape and atoms relaxed", "program": "The DFT code, with our own scripts for the modes and their slopes", "known_error": "In our only test on a metal, Sb, the slope was nearly twice the measured one, while in 14 insulators without moments, half of 62 measured slopes, all under 10 cm⁻¹ per GPa, were met within 0.4."}, "notes": ["A Grüneisen parameter is −d ln ν/d ln V, and a slope is that times the frequency over the bulk modulus, both at zero pressure and 0 K.", "In our tests, two codes' Grüneisen parameters differed by up to 0.15 for lines above 170 cm⁻¹, and mostly by up to 0.4 for those from 90 to 150, and none under 90 was compared. For a line near 90 cm⁻¹ that pressure softens fast, they were −5.9 and −4.4.", "In our tests on 20 non-magnetic metals in r²SCAN, 1.5 times the k-points along each axis changed the highest line's Grüneisen parameter by 3% or less in 18, and by 10 and 14% in the other two.", "The k-points can move a metal's low modes far: in our tests a denser mesh raised one by half in one metal, and made a large imaginary one real in another.", "The values leave out spin–orbit coupling."], "caution": "Some of these results are doubtful; see the notes after them.", "values": {"highest_mode_slope_cm-1_per_GPa": 2.0, "highest_mode_gruneisen_parameter": 0.61, "least_gruneisen_parameter_of_modes_from_50_cm-1": 0.4, "modes": [{"frequency_cm-1": 84, "symmetry": "E1g", "allowed_in": "Raman", "gruneisen_parameter": 1.5, "slope_cm-1_per_GPa": 1.1, "kinetic_energy_and_motion": "Sn 74%, Zr 26%"}, {"frequency_cm-1": 88, "symmetry": "E2u", "allowed_in": "neither Raman nor infrared", "gruneisen_parameter": 1.5, "slope_cm-1_per_GPa": 1.1, "kinetic_energy_and_motion": "Sn 59%, Zr 37%"}, {"frequency_cm-1": 101, "symmetry": "E1u", "allowed_in": "infrared", "gruneisen_parameter": 1.5, "slope_cm-1_per_GPa": 1.3, "kinetic_energy_and_motion": "Zr 50%, Sn 44%"}, {"frequency_cm-1": 103, "symmetry": "E2g", "allowed_in": "Raman", "gruneisen_parameter": 1.4, "slope_cm-1_per_GPa": 1.2, "kinetic_energy_and_motion": "Sn 57%, Zr 43%"}, {"frequency_cm-1": 109, "symmetry": "B1u", "allowed_in": "neither Raman nor infrared", "gruneisen_parameter": 0.4, "slope_cm-1_per_GPa": 0.4, "kinetic_energy_and_motion": "Sn 54%, Zr 43%"}, {"frequency_cm-1": 113, "symmetry": "A2g", "allowed_in": "neither Raman nor infrared", "gruneisen_parameter": 1.3, "slope_cm-1_per_GPa": 1.3, "kinetic_energy_and_motion": "Sn 53%, Zr 47%"}, {"frequency_cm-1": 113, "symmetry": "A2u", "allowed_in": "infrared", "gruneisen_parameter": 2.9, "slope_cm-1_per_GPa": 2.9, "kinetic_energy_and_motion": "Zr 64%, Sn 29%"}, {"frequency_cm-1": 122, "symmetry": "B2g", "allowed_in": "neither Raman nor infrared", "gruneisen_parameter": 1.2, "slope_cm-1_per_GPa": 1.3, "kinetic_energy_and_motion": "Sn 85%"}, {"frequency_cm-1": 126, "symmetry": "B2u", "allowed_in": "neither Raman nor infrared", "gruneisen_parameter": 1.4, "slope_cm-1_per_GPa": 1.5, "kinetic_energy_and_motion": "Zr 60%, Sn 40%"}, {"frequency_cm-1": 130, "symmetry": "E2u", "allowed_in": "neither Raman nor infrared", "gruneisen_parameter": 2.6, "slope_cm-1_per_GPa": 2.9, "kinetic_energy_and_motion": "Zr 52%, Sn 36%"}, {"frequency_cm-1": 137, "symmetry": "E1g", "allowed_in": "Raman", "gruneisen_parameter": 2.5, "slope_cm-1_per_GPa": 3.0, "kinetic_energy_and_motion": "Zr 96%"}, {"frequency_cm-1": 138, "symmetry": "A1g", "allowed_in": "Raman", "gruneisen_parameter": 1.6, "slope_cm-1_per_GPa": 1.9, "kinetic_energy_and_motion": "Sn 80%, Zr 20%"}, {"frequency_cm-1": 140, "symmetry": "E2g", "allowed_in": "Raman", "gruneisen_parameter": 1.5, "slope_cm-1_per_GPa": 1.8, "kinetic_energy_and_motion": "Sn 55%, Zr 45%"}, {"frequency_cm-1": 140, "symmetry": "B1g", "allowed_in": "neither Raman nor infrared", "gruneisen_parameter": 1.6, "slope_cm-1_per_GPa": 1.9, "kinetic_energy_and_motion": "Zr 100%"}, {"frequency_cm-1": 147, "symmetry": "E1u", "allowed_in": "infrared", "gruneisen_parameter": 1.5, "slope_cm-1_per_GPa": 1.9, "kinetic_energy_and_motion": "Zr 77%, Sn 18%"}, {"frequency_cm-1": 153, "symmetry": "A2u", "allowed_in": "infrared", "gruneisen_parameter": 1.7, "slope_cm-1_per_GPa": 2.2, "kinetic_energy_and_motion": "Zr 71%, Sn 29%"}, {"frequency_cm-1": 167, "symmetry": "E2g", "allowed_in": "Raman", "gruneisen_parameter": 1.8, "slope_cm-1_per_GPa": 2.7, "kinetic_energy_and_motion": "Zr 95%"}, {"frequency_cm-1": 169, "symmetry": "B2g", "allowed_in": "neither Raman nor infrared", "gruneisen_parameter": 2.4, "slope_cm-1_per_GPa": 3.5, "kinetic_energy_and_motion": "Zr 85%"}, {"frequency_cm-1": 171, "symmetry": "B1u", "allowed_in": "neither Raman nor infrared", "gruneisen_parameter": 1.38, "slope_cm-1_per_GPa": 2.0, "kinetic_energy_and_motion": "Zr 46%, Sn 44%"}, {"frequency_cm-1": 178, "symmetry": "A2g", "allowed_in": "neither Raman nor infrared", "gruneisen_parameter": 1.67, "slope_cm-1_per_GPa": 2.6, "kinetic_energy_and_motion": "Zr 66%, Sn 34%"}, {"frequency_cm-1": 179, "symmetry": "E2u", "allowed_in": "neither Raman nor infrared", "gruneisen_parameter": 1.6, "slope_cm-1_per_GPa": 2.5, "kinetic_energy_and_motion": "Zr 95%"}, {"frequency_cm-1": 182, "symmetry": "B2u", "allowed_in": "neither Raman nor infrared", "gruneisen_parameter": 1.76, "slope_cm-1_per_GPa": 2.8, "kinetic_energy_and_motion": "Sn 60%, Zr 40%"}, {"frequency_cm-1": 184, "symmetry": "E2g", "allowed_in": "Raman", "gruneisen_parameter": 1.7, "slope_cm-1_per_GPa": 2.7, "kinetic_energy_and_motion": "Zr 56%, Sn 44%"}, {"frequency_cm-1": 186, "symmetry": "E1u", "allowed_in": "infrared", "gruneisen_parameter": 1.76, "slope_cm-1_per_GPa": 2.8, "kinetic_energy_and_motion": "Zr 50%, Sn 49%"}, {"frequency_cm-1": 193, "symmetry": "E2g", "allowed_in": "Raman", "gruneisen_parameter": 1.87, "slope_cm-1_per_GPa": 3.1, "kinetic_energy_and_motion": "Zr 60%, Sn 40%"}, {"frequency_cm-1": 197, "symmetry": "E1g", "allowed_in": "Raman", "gruneisen_parameter": 1.54, "slope_cm-1_per_GPa": 2.6, "kinetic_energy_and_motion": "Zr 77%, Sn 23%"}, {"frequency_cm-1": 206, "symmetry": "A1g", "allowed_in": "Raman", "gruneisen_parameter": 2.05, "slope_cm-1_per_GPa": 3.6, "kinetic_energy_and_motion": "Zr 80%, Sn 20%"}, {"frequency_cm-1": 208, "symmetry": "E1u", "allowed_in": "infrared", "gruneisen_parameter": 1.63, "slope_cm-1_per_GPa": 2.9, "kinetic_energy_and_motion": "Zr 52%, Sn 48%"}, {"frequency_cm-1": 246, "symmetry": "B1u", "allowed_in": "neither Raman nor infrared", "gruneisen_parameter": 1.62, "slope_cm-1_per_GPa": 3.5, "kinetic_energy_and_motion": "Zr 98%"}, {"frequency_cm-1": 251, "symmetry": "A2g", "allowed_in": "neither Raman nor infrared", "gruneisen_parameter": 1.74, "slope_cm-1_per_GPa": 3.8, "kinetic_energy_and_motion": "Zr 87%"}, {"frequency_cm-1": 292, "symmetry": "A2u", "allowed_in": "infrared", "gruneisen_parameter": 1.61, "slope_cm-1_per_GPa": 4.0, "kinetic_energy_and_motion": "P 89%; stretches Zr–P"}, {"frequency_cm-1": 295, "symmetry": "E2u", "allowed_in": "neither Raman nor infrared", "gruneisen_parameter": 2.01, "slope_cm-1_per_GPa": 5.1, "kinetic_energy_and_motion": "P 84%, Zr 16%; stretches Zr–P"}, {"frequency_cm-1": 346, "symmetry": "E1u", "allowed_in": "infrared", "gruneisen_parameter": 1.3, "slope_cm-1_per_GPa": 3.9, "kinetic_energy_and_motion": "P 83%, Zr 17%; stretches Zr–P"}, {"frequency_cm-1": 381, "symmetry": "B1u", "allowed_in": "neither Raman nor infrared", "gruneisen_parameter": 0.61, "slope_cm-1_per_GPa": 2.0, "kinetic_energy_and_motion": "P 87%; stretches Zr–P"}], "bulk_modulus_GPa": 116, "percent_change_of_axes_for_1_percent_of_volume": {"a": 0.28, "c": 0.44}}, "structure": {"cell": {"a": 8.602, "c": 5.95}, "sites": [["Zr", "4d", "1/3", "2/3", 0], ["Zr", "6g", 0.25, 0, 0.25], ["Sn", "6g", 0.6004, 0, 0.25], ["P", "2b", 0, 0, 0]], "relaxed_in": "r²SCAN", "starting_structure": "a calculated one from the Materials Project"}, "ground_state": {"method": "r²SCAN", "program": "dft", "energy_above_hull_meV_per_atom": 0, "magnetic_order": "none"}, "notes_on_the_results": {"notes": ["If it's really a metal, free electrons largely hide the infrared lines.", "A separate calculation of its harmonic spectrum, by frozen waves, found no imaginary mode at its own wavevectors."]}, "run_times": {"this_property": ["r²SCAN relaxation in a fixed cell, 7 runs (18 atoms, 324 k-points): from 22 s (2 steps) to 66 s (3 steps) on 16 vCPUs (Intel Xeon), summing to 4.7 min.", "r²SCAN DFPT Γ-point phonons with their ground state, 3 runs (18 atoms, 324 k-points): 42 to 57 min each on 16 vCPUs (Intel Xeon), summing to 2.5 h.", "Together these used 41 vCPU-hours."]}}